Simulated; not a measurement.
{"material": "amorphous Si₇₃H₂₇ at 2.090 g/cm³", "nominal_atomic_percent": {"H": 27.0, "Si": 73.0}, "how_its_cells_were_made": "Learned potentials (NEPs) cooled 6 melts of about 126 atoms (starting temperature 2000 to 2200 K) at 4.4 to 75 K/ps, at the stated density. Of several coolings of each, the amorphous one of lowest energy was annealed by the learned potential PET-MAD. The amorphous ones were 6 from NEP89. VASP, in r²SCAN+rVV10 without spin, then relaxed each glass's atoms at 0 K. Springs hindered gas molecules from forming while it was hot. The density is an input. So fast a quench leaves far more dangling bonds than a real film has, and the composition may really crystallise or unmix.", "cell": "Number 4 of 6. One cell's values scatter about the glass's.", "atoms_in_the_cell": {"H": 34, "Si": 92}, "structure": {"method": "A learned potential's quench, last relaxed in r²SCAN+rVV10 by our DFT code.", "cubic_cell_side_angstrom": 12.765, "positions_angstrom": {"H": [[1.67, 9.59, 0.92], [12.38, 0.85, 8.12], [0.81, 2.93, 9.14], [12.43, 11.7, 5.47], [10.88, 0.68, 5.6], [11.12, 2.83, 10.27], [0.38, 9.91, 11.07], [12.49, 5.36, 8.58], [12.46, 10.16, 8.28], [1.46, 8.51, 7.56], [0.92, 12.68, 3.39], [0.79, 1.39, 5.59], [10.08, 11.24, 5.81], [0.6, 1.19, 0.58], [9.43, 5.68, 5.19], [11.58, 2.18, 3.51], [0.37, 1.58, 11.03], [0.26, 8.67, 5.44], [10.53, 2.9, 6.34], [11.64, 12.03, 10.82], [10.82, 7.88, 5.58], [1.54, 10.5, 6.74], [9.96, 10.17, 7.44], [11.82, 8.02, 8.31], [8.79, 9.13, 6.23], [0.31, 4.55, 5.79], [10.97, 0.89, 9.54], [10.45, 4.84, 7.35], [8.86, 3.92, 3.14], [0.98, 2.09, 3.38], [7.99, 11.21, 6.55], [2.9, 9.85, 5.07], [0.24, 3.42, 0.78], [11.48, 4.99, 3.91]], "Si": [[7.19, 1.47, 12.05], [2.65, 10.28, 9.73], [3.81, 2.73, 2.65], [3.12, 8.1, 10.47], [2.16, 11.65, 11.57], [8.44, 2.86, 9.11], [11.27, 8.83, 0.6], [7.78, 10.65, 0.21], [5.42, 10.38, 0.37], [1.26, 11.04, 0.87], [8.93, 2.87, 2.07], [1.73, 3.37, 3.28], [6.76, 11.24, 3.57], [0.83, 4.54, 1.55], [2.12, 7.2, 7.31], [12.2, 7.89, 2.62], [9.74, 0.95, 8.72], [2.33, 5.57, 0.08], [4.84, 11.14, 6.19], [7.74, 1.44, 5.91], [5.64, 8.95, 8.16], [11.66, 5.58, 11.75], [4.11, 7.26, 8.54], [7.66, 3.55, 11.18], [5.69, 8.88, 5.82], [7.94, 8.53, 5.18], [3.47, 12.72, 5.09], [1.77, 7.99, 2.96], [11.31, 3.26, 11.68], [11.01, 8.25, 9.55], [8.97, 8.68, 12.71], [5.85, 0.41, 2.74], [3.8, 0.57, 1.67], [1.59, 0.87, 10.55], [8.55, 7.12, 1.63], [11.71, 11.05, 1.02], [11.22, 11.04, 4.88], [11.83, 5.6, 2.59], [5.24, 0.91, 10.93], [4.87, 1.66, 4.39], [4.6, 10.98, 8.52], [11.69, 8.75, 4.74], [1.15, 6.76, 11.11], [4.2, 12.27, 12.42], [5.73, 4.88, 10.85], [6.51, 5.89, 1.73], [10.6, 11.99, 2.84], [1.99, 1.12, 6.45], [8.07, 6.25, 5.45], [4.53, 8.36, 12.32], [6.4, 5.28, 4.19], [5.11, 7.49, 2.68], [7.63, 6.19, 7.75], [0.98, 0.31, 8.35], [2.11, 3.66, 9.01], [5.55, 5.41, 8.56], [6.32, 3.2, 5.28], [3.97, 4.03, 12.14], [1.04, 10.77, 8.11], [8.64, 12.41, 11.72], [9.41, 4.86, 8.41], [6.61, 1.85, 7.96], [8.45, 11.9, 9.46], [6.88, 2.0, 1.48], [6.18, 12.59, 9.11], [4.75, 6.87, 4.88], [2.22, 12.09, 2.92], [10.02, 1.51, 6.47], [9.33, 3.89, 12.75], [1.72, 4.52, 5.27], [10.29, 5.78, 0.92], [10.02, 6.2, 10.21], [1.11, 5.78, 8.94], [3.36, 2.39, 10.62], [9.4, 9.83, 8.78], [5.1, 9.84, 2.66], [2.87, 9.95, 3.58], [10.8, 1.53, 2.42], [10.96, 12.43, 12.09], [5.35, 3.8, 1.29], [8.16, 7.42, 10.97], [11.92, 1.54, 0.34], [2.42, 6.72, 4.99], [12.47, 8.61, 11.35], [6.99, 11.97, 5.74], [2.85, 3.24, 6.87], [8.63, 10.84, 2.36], [3.26, 7.3, 1.29], [9.08, 8.71, 3.2], [5.12, 3.52, 7.25], [6.25, 6.75, 12.13], [7.7, 8.26, 8.85]]}}, "density": {"method": "It's an input.", "g_per_cm3": 2.09}, "pressure": {"method": "The static pressure at that density, in r²SCAN+rVV10 by our DFT code.", "known_error": "It was within 1.5 GPa of VASP's in 19 films. It depends on the quench, and isn't a prediction of a deposited film's stress.", "gpa": 2.6}, "thermal_conductivity": {"method": "Calculated by the harmonic theory of Allen and Feldman, in r²SCAN+rVV10 without spin, by our plane-wave PAW DFT code. That relaxed the cell's atoms again at its volume, to 0.003 eV/Å, and found its force constants by perturbation theory, at 500 eV and the k-point (¼, ¼, ¼). They were interpolated to 4×4×4 wavevectors. The long-ranged forces of the Born charges are left out in this cell, where the filled and empty levels at that k-point, which may be a defect's, lie within 0.5 eV, and the levels there are smeared by 0.05 eV. A mode's diffusivity sums its couplings to the others by the heat flux, and we gave that sum's delta function a Gaussian's standard deviation of 1.1 meV, which is four spacings of the lower half of the modes. The modes have Bose–Einstein statistics, and the structure is frozen at every temperature. Anharmonicity, the long free paths of sound waves, any electrons' heat and a film's interfaces are left out.", "known_error": "It failed its check, and can read far too low. For 17 films of silicon nitride, silicon and carbon at room temperature, it gave a median 0.7 of the measured value, and 0.4 to 1.0 for eight in ten. It told them apart no better than one constant does. Hydrogenated silicon came out at a third of the measured value, and a bulk diamond-like carbon at under a tenth. Three carbon films read 0.8 to 1.5 at room temperature, and 0.4 to 0.9 at 100 K.", "cautions": ["Some of these results are doubtful; see the notes after them."], "at_300_k_w_per_m_k": 0.53, "along_x_y_and_z_at_300_k_w_per_m_k": [0.427, 0.652, 0.51], "by_temperature_w_per_m_k": {"100 K": 0.331, "150 K": 0.42, "200 K": 0.474, "250 K": 0.508, "300 K": 0.53, "400 K": 0.555, "500 K": 0.568, "600 K": 0.576}, "notes_on_the_results": {"cautions": ["In this cell, halving or doubling the Gaussian changes the value at 100 K by 10%."]}}, "run_times": ["r²SCAN+rVV10 relaxation, perturbation theory and Allen–Feldman sums in our DFT code (126 atoms): 1,924 s on 16 vCPUs (AMD EPYC)."]}